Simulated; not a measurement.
{"formula": "Bi2Te3", "space_group": "R-3m", "property": "band gap", "method": {"name": "HSE06, without phonons or spin–orbit coupling, but for the values that name the coupling", "program": "dft", "known_error": "In our tests on 56 compounds of Tl, Pb or Bi, HSE06 without spin–orbit coupling missed the measured gap by 0.5 eV on average, and was usually too wide."}, "notes": ["The change that spin–orbit coupling makes to the gap is from HSE06 made self-consistent with it.", "The gap with the coupling is the one to compare with measurement.", "In our tests on 16 gaps under 4 eV, HSE06 with the coupling was 0.2 eV narrower than measured on average, and it can be 1 eV narrower in an ionic crystal.", "The remaining notes are on the crystal's structure and ground state.", "The ground state's two gaps alone don't show whether spin–orbit coupling has inverted the bands."], "caution": "Some of these results are doubtful; see the notes after them.", "values": {"band_gap_eV": 0.86, "gap_type": "direct", "valence_top_at": "Γ", "conduction_bottom_at": "Γ", "least_direct_gap_eV": 0.86, "band_gap_with_spin_orbit_eV": 0.09, "gap_type_with_spin_orbit": "indirect", "least_direct_gap_with_spin_orbit_eV": 0.19}, "measured": ["The measured band gap is 0.175 eV, a direct gap, at 2 K, by Landau-level spectroscopy, on a film, taken here to be of the form with space group R-3m (Mohelský et al., arXiv:2004.13565, 2020).", "A measured gap includes the effects of vibrations and of spin–orbit coupling, which usually narrow it, and an optical one is lower again by the exciton's binding. Where the gap is indirect, a value that isn't said to be direct or indirect may be the lowest direct gap.", "Measured: band gap 0.15 eV (0 K).", "Measured: band gap 0.15 eV (300 K).", "Measured: smallest direct gap 0.18 eV."], "structure": {"cell": {"a": 4.393, "c": 31.47}, "sites": [["Bi", "6c", 0, 0, 0.3982], ["Te", "3a", 0, 0, 0], ["Te", "6c", 0, 0, 0.2141]], "relaxed_in": "r²SCAN+rVV10", "starting_structure": "a measured one from the Crystallography Open Database"}, "ground_state": {"method": "r²SCAN+rVV10", "program": "dft", "energy_above_hull_meV_per_atom": 0, "band_gap_eV": 0.7, "band_gap_with_spin_orbit_eV": 0.07, "magnetic_order": "none"}, "notes_on_the_results": {"notes": ["In so narrow a gap the coupling may have inverted the bands, which this calculation doesn't check.", "The remaining notes are on the crystal's structure and ground state.", "Learned potentials relaxed some other structures of this formula and put them higher, and DFT didn't calculate them, so one may still be lower."]}, "run_times": {"this_property": ["HSE06 single point with band energies (5 atoms, 100 k-points, bands at 5 k-points): 51 s on 16 vCPUs (Intel Xeon).", "HSE06+SOC single point with band energies, 6 runs (5 atoms, 100 k-points): from 4.9 min to 18 min (both of those: bands at 6 k-points) on 16 vCPUs (Intel Xeon), summing to 56 min.", "Together these used 15 vCPU-hours."]}}